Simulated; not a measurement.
{"material": "amorphous SiO₂/largely crystalline HfO₂ with an oxide layer of Li, at 3.6×10¹⁴ cations/cm²", "family": "thinner and thicker dipole layers between amorphous silica and largely crystalline hafnia", "design": {"dopant": "Li", "codopant": null, "share": 50, "cations": 4}, "added_cations_1e14_per_cm2": {"Li": 3.63}, "method": "Learned potentials made this structure. NEP89 quenched the two films, and PET-MAD relaxed them, and then, with every mass set to 25 u, melted the middle of the stack at 5000 K, held it at 3200 K for 4.5 ps, cooled it to 1400 K in 9 ps and then to 100 K, and relaxed it. r²SCAN at 500 eV (PAW, Γ point, dipole correction) then relaxed it for up to 12 steps, towards 0.12 eV/Å. Atoms tagged 0 stayed where the potentials put them, and those tagged 2 moved as one body. The undoped stacks' and crystalline oxides' values were calculated beforehand in the DFT code, with the same PAW files. A threshold shift is the vacuum step of a blank, which is the same stack with a layer of HfO₂, less this stack's. The blank's layer has as many cations as this one. What HSE06 adds to the blank is taken from a blank with eight. No cell was tested for whether bonds still join the silica to the hafnia.", "check_against_measurements": "At this dose the method failed its check. With La, Al and Y, mean shifts from the blank were 0.165 V off, where predicting no shift gives 0.166, though the three came out in the measured order. From the stack with no layer, which wasn't the check's zero, they were 0.05 V off. The measured values were interpolated or scaled from other doses, and the other elements and quantities are unchecked at this one. No measured shift was compared for Li.", "limits": "There is no silicon channel, gate metal or fixed charge, and the layer was put at the interface by hand. The potentials have no explicit long-range electrostatics. PET-MAD's energies favour large dipoles more than r²SCAN's do, so it probably exaggerates differences between layers. The slab's free faces can set its gap. The melt's height is fixed by an assumed volume for each oxide, which the added thickness mostly repeats.", "note": "This is one small glass. Its step scatters from glass to glass by 0.6 to 1.2 V, depending on the layer, so only the mean of many is a prediction. A state's shares are as the DFT code divides it among the atoms, and another division would give other shares.", "zero_of_the_shifts": "The blank only adds HfO₂ to HfO₂, which should shift nothing, yet its vacuum step lies 0.21 ± 0.05 V from that of the stack with no layer, for an unknown cause. So the zero of these shifts is unsure by about that much, and those from the blank were mostly more negative than the measured ones.", "threshold_shift_of_all_cells_V": {"mean": -0.721, "standard_error": 0.085, "cells": 127, "mean_from_the_stack_with_no_layer": -0.509}, "r2SCAN": {"vacuum_step_hafnia_less_silica_eV": -2.188, "slab_gap_eV": 3.508, "highest_filled_state_shares": {"O": 0.93, "Si": 0.05, "Hf": 0.0, "Li": 0.03}, "lowest_empty_state_shares": {"O": 0.4, "Si": 0.0, "Hf": 0.6, "Li": 0.0}, "threshold_shift_V": 1.524, "largest_force_left_eV_per_angstrom": 0.064, "dopants": {"Li": {"effective_coordination_number": 2.92, "oxygen_bond_angstrom": 1.928, "share_of_its_oxygens_on_Si": 0.55, "share_of_its_oxygens_on_Hf": 0.73}}, "Si_O_Si_bridges": 43, "oxygens_on_one_Si": 10, "O_O_bonds": 0}, "structure_from_the_learned_potentials": {"cell_angstrom": [10.5, 10.5, 27.0], "elements": "O Si Si O Si Si O O O O O O O O Si Si O Si O O Si O Si O O O O O O O O O Si Si Si Si O Si O O O O O O O O O Si Si Si O O Si O Si Si Si O O Si O Si O O O O O O O O Si O O O O Hf O Hf Hf O O Hf O O Hf O O O O O O O O O Hf O O O O Hf Hf O Hf Hf Hf O O Hf O Hf O O Hf Hf Hf O Hf O Hf Hf O Hf O O O O O O O O O O O O Hf O O Hf O O Hf Hf O O Li O Li Li O Li", "tags": "001111010100100111101010100001111000001110011111100001000101111000001001212112212111211222221112121212211222212222211212111111122121111222211212111111", "positions_angstrom": [[3.792, 8.636, 7.81], [7.759, 6.128, 6.077], [9.882, 1.159, 9.704], [3.53, 8.445, 14.232], [0.29, 8.583, 9.137], [3.036, 8.577, 10.413], [2.529, 9.743, 5.881], [4.419, 4.884, 10.023], [0.84, 8.974, 7.684], [9.658, 7.411, 9.108], [9.82, 1.981, 8.212], [0.315, 0.647, 6.192], [1.633, 7.967, 9.841], [5.934, 2.507, 5.786], [5.158, 8.145, 8.551], [7.369, 0.221, 11.287], [8.603, 3.772, 12.448], [3.209, 0.99, 9.24], [7.77, 9.295, 11.759], [5.305, 6.587, 8.169], [1.747, 1.774, 11.654], [7.894, 6.068, 7.688], [5.652, 4.154, 10.837], [7.062, 10.428, 5.741], [6.264, 2.959, 9.93], [6.581, 5.103, 5.629], [7.075, 1.338, 7.939], [5.059, 8.904, 5.504], [7.426, 7.683, 5.668], [4.592, 8.083, 10.077], [2.88, 8.271, 11.949], [6.152, 0.264, 10.182], [8.36, 5.06, 11.53], [0.003, 4.905, 6.216], [1.467, 10.311, 6.966], [2.9, 5.617, 6.01], [6.392, 8.9, 7.809], [5.436, 4.038, 6.094], [5.36, 3.492, 12.291], [2.574, 6.674, 16.032], [8.469, 1.168, 10.491], [0.161, 3.307, 6.063], [8.515, 2.015, 5.89], [6.762, 5.325, 11.192], [1.66, 0.458, 12.631], [0.407, 1.909, 10.731], [2.9, 2.006, 10.475], [3.05, 2.624, 14.127], [6.081, 1.525, 9.182], [7.073, 1.446, 6.32], [10.377, 5.223, 7.815], [4.625, 1.343, 8.518], [3.629, 8.592, 6.174], [8.989, 5.022, 10.025], [6.535, 8.962, 6.17], [9.963, 1.967, 6.592], [4.356, 5.309, 8.434], [4.373, 1.64, 13.736], [9.2, 5.596, 5.495], [5.821, 2.234, 13.226], [3.112, 10.122, 10.064], [2.271, 7.937, 13.381], [10.28, 10.052, 9.658], [1.372, 5.433, 5.542], [4.016, 4.548, 5.423], [2.956, 5.472, 7.635], [5.168, 4.098, 7.709], [2.117, 0.875, 8.039], [2.121, 2.904, 12.783], [3.246, 7.139, 5.602], [9.157, 5.873, 8.668], [2.244, 1.647, 15.204], [4.226, 7.698, 21.577], [0.68, 5.085, 17.637], [0.729, 0.012, 21.532], [6.017, 0.038, 17.366], [5.485, 6.957, 15.862], [0.728, 3.893, 20.042], [4.229, 9.144, 20.055], [6.733, 2.577, 14.542], [5.98, 5.308, 19.561], [4.005, 8.296, 16.183], [7.77, 4.517, 15.549], [1.677, 6.41, 13.408], [4.228, 3.892, 20.044], [7.664, 9.295, 17.948], [7.706, 4.037, 17.992], [5.98, 0.057, 19.571], [0.728, 5.258, 21.517], [7.726, 0.012, 21.532], [7.73, 5.259, 21.517], [2.478, 5.306, 19.561], [4.758, 1.684, 17.088], [10.26, 4.788, 14.607], [0.909, 0.182, 14.49], [7.726, 2.454, 21.573], [9.931, 1.451, 14.191], [7.726, 7.699, 21.576], [5.466, 9.716, 15.689], [5.977, 6.554, 21.147], [9.325, 8.318, 17.24], [4.226, 2.452, 21.575], [0.728, 9.146, 20.058], [10.233, 6.64, 13.87], [6.476, 3.155, 16.566], [2.479, 2.778, 19.76], [9.478, 8.031, 19.766], [7.728, 9.145, 20.056], [9.477, 0.058, 19.576], [5.973, 6.267, 17.624], [5.977, 8.031, 19.764], [2.477, 0.059, 19.573], [9.477, 6.553, 21.147], [9.476, 1.311, 21.156], [2.478, 6.554, 21.147], [9.599, 2.941, 16.452], [9.218, 5.026, 16.934], [0.728, 2.454, 21.572], [8.968, 3.192, 14.346], [5.977, 1.307, 21.154], [0.694, 8.164, 18.008], [9.601, 1.257, 17.471], [8.038, 6.666, 17.617], [6.698, 1.105, 12.51], [9.637, 7.072, 15.72], [3.443, 3.999, 14.77], [7.467, 1.463, 17.246], [9.477, 2.779, 19.762], [4.232, 0.01, 21.529], [8.887, 6.381, 12.371], [4.229, 5.258, 21.518], [4.168, 9.654, 17.926], [9.831, 10.124, 16.337], [1.028, 1.43, 17.824], [2.0, 6.584, 17.867], [9.479, 5.306, 19.56], [5.976, 2.779, 19.761], [7.727, 3.893, 20.043], [2.478, 8.032, 19.765], [5.15, 4.514, 17.145], [2.81, 0.774, 17.249], [2.478, 1.309, 21.155], [4.111, 7.052, 18.054], [0.728, 7.698, 21.576], [1.956, 5.119, 14.828], [2.271, 9.812, 16.093], [4.286, 5.371, 15.544], [4.682, 10.064, 13.973], [0.812, 8.649, 13.825], [7.401, 7.62, 11.9]]}, "structure_after_r2SCAN": {"cell_angstrom": [10.5, 10.5, 27.0], "elements": "O Si Si O Si Si O O O O O O O O Si Si O Si O O Si O Si O O O O O O O O O Si Si Si Si O Si O O O O O O O O O Si Si Si O O Si O Si Si Si O O Si O Si O O O O O O O O Si O O O O Hf O Hf Hf O O Hf O O Hf O O O O O O O O O Hf O O O O Hf Hf O Hf Hf Hf O O Hf O Hf O O Hf Hf Hf O Hf O Hf Hf O Hf O O O O O O O O O O O O Hf O O Hf O O Hf Hf O O Li O Li Li O Li", "tags": "001111010100100111101010100001111000001110011111100001000101111000001001212112212111211222221112121212211222212222211212111111122121111222211212111111", "positions_angstrom": [[3.792, 8.636, 7.81], [7.759, 6.128, 6.077], [9.87, 1.195, 9.703], [3.222, 8.943, 14.199], [0.274, 8.609, 9.138], [3.042, 8.613, 10.406], [2.529, 9.743, 5.881], [4.351, 4.9, 10.009], [0.84, 8.974, 7.684], [9.65, 7.425, 9.108], [9.82, 1.981, 8.212], [0.315, 0.647, 6.192], [1.619, 8.019, 9.863], [5.934, 2.507, 5.786], [5.158, 8.145, 8.551], [7.367, 0.36, 11.358], [8.476, 3.948, 12.415], [3.206, 1.014, 9.232], [7.789, 9.474, 11.933], [5.305, 6.587, 8.169], [1.739, 1.931, 11.59], [7.894, 6.068, 7.688], [5.628, 4.228, 10.779], [7.062, 10.428, 5.741], [6.236, 2.988, 9.93], [6.581, 5.103, 5.629], [7.075, 1.338, 7.939], [5.059, 8.904, 5.504], [7.426, 7.683, 5.668], [4.605, 8.12, 10.08], [2.904, 8.316, 11.948], [6.187, 0.308, 10.211], [8.279, 5.206, 11.46], [0.003, 4.905, 6.216], [1.467, 10.311, 6.966], [2.9, 5.617, 6.01], [6.392, 8.9, 7.809], [5.436, 4.038, 6.094], [5.345, 3.682, 12.27], [2.365, 7.044, 15.906], [8.482, 1.258, 10.537], [0.161, 3.307, 6.063], [8.515, 2.015, 5.89], [6.711, 5.443, 11.026], [1.636, 0.666, 12.62], [0.412, 1.998, 10.66], [2.916, 2.071, 10.435], [2.97, 2.914, 14.028], [6.078, 1.548, 9.181], [7.073, 1.446, 6.32], [10.377, 5.223, 7.815], [4.625, 1.343, 8.518], [3.629, 8.592, 6.174], [9.0, 5.034, 10.02], [6.535, 8.962, 6.17], [9.963, 1.967, 6.592], [4.356, 5.309, 8.434], [4.292, 1.908, 13.712], [9.2, 5.596, 5.495], [5.769, 2.436, 13.215], [3.119, 10.162, 10.082], [2.088, 8.227, 13.318], [10.248, 10.078, 9.661], [1.372, 5.433, 5.542], [4.016, 4.548, 5.423], [2.956, 5.472, 7.635], [5.168, 4.098, 7.709], [2.117, 0.875, 8.039], [2.081, 3.131, 12.654], [3.246, 7.139, 5.602], [9.157, 5.873, 8.668], [2.12, 1.982, 15.108], [3.998, 8.282, 21.45], [0.457, 5.49, 17.578], [0.501, 0.596, 21.405], [5.805, 0.524, 17.246], [5.234, 7.375, 15.705], [0.5, 4.476, 19.915], [4.001, 9.728, 19.928], [6.66, 2.829, 14.525], [5.753, 5.891, 19.433], [3.81, 8.747, 16.103], [7.549, 4.939, 15.407], [1.488, 6.698, 13.369], [4.0, 4.475, 19.917], [7.479, 9.833, 17.825], [7.429, 4.614, 17.862], [5.752, 0.641, 19.443], [0.5, 5.842, 21.39], [7.498, 0.595, 21.404], [7.502, 5.843, 21.39], [2.251, 5.89, 19.434], [4.555, 2.153, 16.951], [10.086, 5.141, 14.564], [0.777, 0.461, 14.446], [7.498, 3.038, 21.446], [9.868, 1.814, 14.185], [7.498, 8.282, 21.448], [5.274, 10.128, 15.593], [5.749, 7.138, 21.02], [9.093, 8.746, 17.108], [3.998, 3.036, 21.448], [0.5, 9.73, 19.93], [10.047, 6.973, 13.768], [6.258, 3.614, 16.472], [2.251, 3.361, 19.632], [9.25, 8.615, 19.638], [7.5, 9.729, 19.929], [9.249, 0.642, 19.448], [5.749, 6.688, 17.458], [5.749, 8.615, 19.637], [2.25, 0.642, 19.445], [9.249, 7.136, 21.02], [9.248, 1.894, 21.029], [2.25, 7.137, 21.02], [9.331, 3.381, 16.414], [8.996, 5.492, 16.768], [0.5, 3.038, 21.444], [8.827, 3.5, 14.324], [5.75, 1.89, 21.027], [0.44, 8.581, 17.885], [9.367, 1.65, 17.36], [7.786, 7.158, 17.449], [6.616, 1.276, 12.518], [9.46, 7.444, 15.62], [3.318, 4.313, 14.652], [7.242, 1.969, 17.218], [9.249, 3.363, 19.634], [4.004, 0.594, 21.402], [8.76, 6.568, 12.25], [4.001, 5.841, 21.39], [3.965, 10.157, 17.82], [9.623, 10.524, 16.211], [0.79, 1.877, 17.665], [1.75, 7.035, 17.713], [9.251, 5.89, 19.432], [5.748, 3.362, 19.634], [7.499, 4.477, 19.915], [2.251, 8.616, 19.638], [4.882, 4.949, 17.055], [2.594, 1.246, 17.133], [2.25, 1.892, 21.028], [3.897, 7.542, 17.918], [0.5, 8.282, 21.449], [1.723, 5.345, 14.712], [2.006, 10.201, 16.103], [4.013, 5.798, 15.42], [4.522, 10.389, 13.841], [0.606, 8.938, 13.689], [7.321, 7.813, 11.756]]}, "run_times": ["melt and quench of 2 cells with the learned potential PET-MAD, 64 runs (150 atoms): 2,123 to 4,184 s each on 4 vCPUs (AMD EPYC, Intel Xeon).", "r²SCAN relaxation, 127 runs (150 atoms): 63 to 584 s each on 16 vCPUs (AMD EPYC, Intel Xeon).", "HSE06 single point, 4 runs (150 atoms): 293 to 664 s each on 16 vCPUs (AMD EPYC)."]}